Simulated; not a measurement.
{"formula": "PbO", "space_group": "P4/nmm", "property": "phonon-limited carrier mobility", "of": {"carriers": "electrons"}, "method": {"name": "An attempt at the iterated Boltzmann equation with all phonons and electron–phonon matrix elements in PBEsol at the structure given, dipoles and quadrupoles included, on bands that our own script fitted to HSE06's, with spin–orbit coupling in the bands but not in the permittivities", "program": "ABINIT 10.8.3, and our DFT code for HSE06's bands", "known_error": "In our tests it found imaginary phonons in several crystals that exist at 300 K, among them halides of silver and thallium, and cubic perovskites."}, "notes": ["The phonon that bends the layers is hard to interpolate, and our own script may have corrected it, which moved that phonon by 15 to 27% in two tests.", "Spin–orbit coupling, which the permittivities lack, can bring the bands' edges up to about 1 eV closer with so heavy an element, so the electronic permittivity may be too low.", "The remaining notes are on the crystal's structure and ground state.", "The gap in r²SCAN+rVV10 is typically 20 to 30% too narrow, by our tests."], "caution": "Some of these results are doubtful; see the notes after them.", "structure": {"origin_choice": 2, "cell": {"a": 3.978, "c": 5.012}, "sites": [["Pb", "2c", 0.25, 0.25, 0.2363], ["O", "2a", 0.75, 0.25, 0]], "relaxed_in": "r²SCAN+rVV10", "starting_structure": "a measured one from the Crystallography Open Database"}, "values": {"drift_mobility_300K_cm2_per_V_s": null}, "ground_state": {"method": "r²SCAN+rVV10", "program": "our DFT code", "energy_above_hull_meV_per_atom": 0, "magnetic_order": "none"}, "notes_on_the_results": {"notes": ["No value is given, since the crystal's softest phonons come out imaginary or near zero between the wavevectors that were calculated, either because it is very soft or unstable, or because there are too few of those. PBEsol, which didn't relax this structure and has no long-range dispersion forces, may also be at fault for those phonons.", "The run's numbers follow all the same, and may be far off. Its mobility at 300 K came out at 180 cm²/(V s) as a mean over directions, with 190 in the basal plane and 160 along c. Real phonons near zero energy scatter too strongly, since nothing here stiffens them as the atoms' own motion would at 300 K.", "The electrons lie in one valley at M. The band nearest the gap holds 80% of the electrons, and the next bands hold the rest.", "Averaged over the electrons at 300 K, their conductivity mass is 0.39 mₑ as a mean over directions and their density-of-states mass 0.59 mₑ. The mobility and that conductivity mass imply that they lose their momentum every 39 fs.", "With PBEsol's gap widened by 0.82 eV, as much as HSE06 widens it, and without spin–orbit coupling, the electronic permittivity is 5.9 and the static one 15.7 as a mean over directions. The difference between their inverses, 0.1, and the polar phonons' energy set how strongly those of long wavelength scatter. The highest phonon has 59 meV. At shorter wavelengths the scattering keeps more of PBEsol's own screening.", "With a third as many wavevectors for the carriers, the mobility is 8% higher, so a finer mesh would probably lower it further."]}, "run_times": {"this_property": ["ABINIT, PBEsol search for band valleys with its ground state (4 atoms, bands with spin–orbit coupling): 11 min on 32 vCPUs (Intel Xeon).", "ABINIT, PBEsol DFPT electron–phonon coupling with its ground state and iterative Boltzmann mobilities, completed despite a soft phonon (4 atoms, 48-point q-mesh, k-meshes up to 76×76×58 near the band edge, bands with spin–orbit coupling): 49 min on 60 vCPUs (AMD EPYC)."]}}